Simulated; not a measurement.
{"step": "C6H6* → cyclo[CCHCHCHCHCH]* + H*", "abbreviations": {"C6H6": "benzene, C6H6"}, "face": "Mo(111)", "about": "Part of a network of reactions for the thermal atomic layer deposition of Mo on itself. The slab was cut from the crystal at rev-vdW-DF2's lattice (a = 3.149 Å), and is 9.7 Å thick, with its lowest 50% of atoms held. In rev-vdW-DF2 its surface energy is 8% above that of the lowest face that was tried, (110). In rev-vdW-DF2's tests of this slab with Cl, CO and an adatom, a finer k-mesh than the energies' moved an energy of adsorption by up to 0.03 eV (1.5%), a wider cell (where the site was the same) by 0.010 eV (0.6%), and more held layers by 0.06 eV (3.7%), where the percentages are of those energies' mean size.", "method": "Plane-wave PAW DFT in our DFT code. rev-vdW-DF2 made the structures and vibrations, from starts that learned potentials proposed, and r²SCAN+rVV10, optB88-vdW and RPBE are single points on those structures. optB88-vdW is close kin to rev-vdW-DF2, so their agreement shows little, and RPBE has no dispersion, so it binds large fragments too weakly. A star marks what is adsorbed. Each fragment is alone in its cell on a clean face, where a film that grows is crowded and rough. Energies are electronic, with no zero-point energy unless they say so. The slab is Mo84, with its lowest 42 atoms held, in a cell of 1.20 nm² by 25 Å, with a dipole correction. Its k-mesh is 2×2 shifted for structures and 3×3 shifted for energies, which are extrapolated from a Gaussian smearing of 0.2 eV. Each energy had a search for lower electronic states. rev-vdW-DF2's also tested for a magnet, and the other methods have spin only where it found one. Wavenumbers are with the slab held still, so by the reduced mass the stretch of a bond to one of its atoms is too low, by up to about half where that atom is much the lighter. Reactants and products are each at their lowest found, and apart, from runs that aren't among those timed here. Free molecules and solids were relaxed in rev-vdW-DF2 too, in cells and meshes of their own, and each method has one cutoff for them and the slab. Atoms count as bonded within 1.22 times the sum of their covalent radii plus 0.1 Å, and hollows of different stacking aren't told apart.", "search": "The learned potential PET-MAD began 18 scans and 40 guesses with the bonds half made, and refined the lowest, which it also tried at 24 other places. Another learned potential climbed from 32 copies of the lowest tops. DFT tried 4 of the lowest paths, and a lower one may exist. Moves between sites and conformers are taken to be faster than the step. One calculator jumped between all these structures, which is the likely cause of any warning on its trajectory's energy.", "known_errors": ["Against 15 barriers of small molecules on Ru, Rh, Ir and NiAl, derived from measurements (three are those of functionals that match molecular beams, one of them RPBE), the mean absolute error was 0.41 eV (46% of the mean size) in rev-vdW-DF2, 0.50 (55%) in r²SCAN+rVV10, 0.35 (39%) in optB88-vdW and 0.16 (18%) in RPBE. On average rev-vdW-DF2 put the 7 from the gas 0.56 eV (77%) too low, the 5 splittings on the surface 0.29 eV (31%) too low and the 3 recombinations 0.28 eV (22%) too high. In rev-vdW-DF2, 29 differences between them of over 0.2 eV (0.87 on average) were 58% off, and 86% had the right sign. So rev-vdW-DF2 missed our pass mark (0.2 eV and 25%, with differences under 50% off and 85% right in sign). RPBE met it. Trends between faces are barely tested. No measured case had a halogen, a precursor or a large ligand, or was on Mo or a silicide.", "A random 162 steps were searched again on PET-MAD alone, about three times as hard and from another seed. In rev-vdW-DF2 its top was over 0.1 eV lower (about 14% of a typical barrier) in 24, and that much higher in 11. Only 10 of the lower ones were converged saddles that lead to the products, and those were at most 0.5 eV lower.", "As a test of the program alone, VASP made r²SCAN+rVV10 single points on the same structures for 1099 steps of smaller fragments without spin. Its barriers differed from our DFT code's by a mean 0.004 eV (0.6% of their mean size), and by at most 0.03."], "outcome": "The top is a saddle that was converged on DFT's forces, with a negative curvature along its mode. DFT relaxations from its two sides gave the structures before and after it. Those could stop at 0.05 eV/Å, so either may be a shelf and no true minimum.", "top_above_the_reactants_eV": {"rev-vdW-DF2": 1.04, "r²SCAN+rVV10": 1.14, "optB88-vdW": 0.98, "RPBE": 1.01, "range": "0.16 eV, 15% of their mean size (0.16 eV without RPBE)"}, "top_above_the_free_molecule_eV": {"rev-vdW-DF2": -0.92, "r²SCAN+rVV10": -1.13, "optB88-vdW": -0.81, "RPBE": 0.58, "range": "1.71 eV, 199% of their mean size (0.32 eV without RPBE)", "signs": "differ, but only by RPBE's"}, "reaction_energy_eV": {"rev-vdW-DF2": 0.07, "r²SCAN+rVV10": -0.01, "optB88-vdW": 0.16, "RPBE": 0.18, "range": "0.19 eV, 181% of their mean size (0.17 eV without RPBE)", "signs": "too near zero to tell"}, "rates": {"about": "By transition-state theory, at kT/h over the highest in free energy of the top and the two sides, with no tunnelling, diffusion or count of equivalent paths. Where two fragments meet, a constant is per site, and is to be multiplied by both coverages. The adsorbate's atoms vibrate harmonically on a rigid slab, with imaginary modes and those under 50 cm⁻¹ raised to that, which understates the entropy of what is loosely bound.", "°C": [200, 300, 400], "forward": {"rev-vdW-DF2_zero_point_change_to_the_top_eV": -0.11, "rev-vdW-DF2_prefactor_over_the_top_at_300_°C_per_s": "2.1e+13", "log10_rate_constant_per_s": {"rev-vdW-DF2": [3.4, 5.2, 6.5], "r²SCAN+rVV10": [2.3, 4.3, 5.7], "optB88-vdW": [4.1, 5.7, 6.9], "RPBE": [3.7, 5.5, 6.7], "range": [1.8, 1.4, 1.2], "range_without_RPBE": [1.8, 1.4, 1.2]}}, "backward": {"rev-vdW-DF2_zero_point_change_to_the_top_eV": 0.04, "rev-vdW-DF2_prefactor_over_the_top_at_300_°C_per_s": "2.3e+13", "log10_rate_constant_per_s": {"rev-vdW-DF2": [2.6, 4.5, 5.8], "r²SCAN+rVV10": [0.6, 2.8, 4.4], "optB88-vdW": [4.2, 5.8, 7.0], "RPBE": [4.1, 5.8, 6.9], "range": [3.6, 3.0, 2.6], "range_without_RPBE": [3.6, 3.0, 2.6]}}, "from_the_gas": {"about": "Of an ideal gas that is trapped at every collision, and then either leaves or takes this step, on 15 sites a nm².", "collisions_per_site_and_s_at_10_Pa": [9100.0, 8300.0, 7700.0], "log10_chance_per_collision": {"rev-vdW-DF2": [0.0, 0.0, 0.0], "r²SCAN+rVV10": [0.0, 0.0, 0.0], "optB88-vdW": [0.0, 0.0, 0.0], "RPBE": [-7.8, -6.9, -6.3], "range": [7.8, 6.9, 6.3], "range_without_RPBE": [0.0, 0.0, 0.0]}}}, "in_rev-vdW-DF2": {"apart": {"C6H6*": "C to 1 Mo (×6)", "cyclo[CCHCHCHCHCH]*": "C to 2 Mo (×4); C to 1 Mo (×2)", "H*": "H to 2 Mo"}, "along_the_path": {"before": {"eV_against_the_top_on_the_structures_mesh": -0.63, "parting_C11–H12_Å": 1.14, "bonded": "C to 2 Mo (×3); C to 1 Mo (×2); H to 1 Mo"}, "top": {"eV_against_the_top_on_the_structures_mesh": 0.0, "parting_C11–H12_Å": 1.78, "bonded": "C to 2 Mo (×3); C to 1 Mo (×2); H to 1 Mo"}, "after": {"eV_against_the_top_on_the_structures_mesh": -0.98, "parting_C11–H12_Å": 3.0, "bonded": "C to 2 Mo (×3); C to 1 Mo (×2); H to 2 Mo"}}, "at_the_top": {"bonds_to_the_slab_Å": {"C1–Mo(s)": [2.43, 2.62], "C3–Mo(s)": [2.42], "C7–Mo(s)": [2.46], "C9–Mo(s)": [2.4, 2.58], "C11–Mo(s)": [2.19, 2.2], "H12–Mo(s)": [1.78]}, "own_bonds_Å": {"C1–C3": 1.44, "C3–C5": 1.41, "C5–C7": 1.4, "C7–C9": 1.45, "C1–C11": 1.44, "C9–C11": 1.44}, "bader_charge_e": -1.09, "bader_charges_e": {"C1": -0.18, "C3": -0.17, "C5": -0.0, "C7": -0.15, "C9": -0.2, "C11": -0.35}, "work_function_eV": {"clean": 4.27, "with_it": 4.05}, "d_band_centre_of_the_bonded_atoms_when_clean_eV": -0.12, "largest_move_of_a_slab_atom_Å": 0.28, "wavenumbers_cm-1": "697i 57 138 185 195 222 266 335 372 503 564 566 653 669 723 772 802 882 904 960 962 994 1105 1118 1226 1286 1335 1360 1431 1448 1595 2971 3003 3018 3020 3087", "structure_Å": "C1 0.00 0.00 1.66; H2 -0.77 -0.78 1.66; C3 1.27 -0.28 2.29; H4 1.44 -1.25 2.76; C5 2.15 0.78 2.58; H6 3.09 0.58 3.10; C7 1.78 2.11 2.29; H8 2.35 2.92 2.75; C9 0.52 2.38 1.65; H10 0.14 3.41 1.65; C11 -0.44 1.34 1.37; H12 -2.08 1.69 1.98; Mo(s) 0.43 1.18 -0.64; Mo(s) 1.35 -1.28 0.10; Mo(s) 2.19 3.14 0.09; Mo(s) -2.26 1.71 0.21"}}, "notes": ["No barrier was sought between the gas and its adsorbed state."], "run_times": ["a search for a fragment's poses with the learned potential PET-MAD (96 atoms): 479 s on 16 vCPUs (Intel Xeon).", "a search for a step's saddles with the learned potential PET-MAD (96 atoms): 1,149 s on 16 vCPUs (AMD EPYC).", "rev-vdW-DF2 search for a saddle and its ends in our DFT code, with the learned potential PET-MAD choosing the steps, 2 runs (96 atoms): 541 to 1,346 s each on 16 vCPUs (AMD EPYC, Intel Xeon).", "rev-vdW-DF2 relaxation of a slab in our DFT code (84 atoms): 71 s on 16 vCPUs (Intel Xeon).", "rev-vdW-DF2 single point on a slab in our DFT code, with a search for lower electronic states, 3 runs (84 to 96 atoms): 55 to 929 s each on 16 vCPUs (AMD EPYC, Intel Xeon).", "r²SCAN+rVV10 single point on a slab in our DFT code, with a search for lower electronic states, 2 runs (84 to 96 atoms): 183 to 257 s each on 16 vCPUs (AMD EPYC).", "optB88-vdW single point on a slab in our DFT code, with a search for lower electronic states, 2 runs (84 to 96 atoms): 81 to 268 s each on 16 vCPUs (Intel Xeon).", "RPBE single point on a slab in our DFT code, with a search for lower electronic states, 2 runs (84 to 96 atoms): 110 to 168 s each on 16 vCPUs (AMD EPYC, Intel Xeon).", "searches for saddles and their ends with a learned potential, and not DFT (96 atoms): 19 s on one shared H100.", "rev-vdW-DF2 force constants of an adsorbate by finite differences in our DFT code, 2 runs (96 atoms): 877 to 1,416 s each on 16 vCPUs (AMD EPYC, Intel Xeon)."]}